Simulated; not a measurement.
{"formula": "MgO", "space_group": "Fm-3m", "property": "a dopant's or impurity's charge states, levels and formation energy", "of": {"defect": "interstitial Na"}, "series": ["Guests between the atoms in MgO (Fm-3m)", "Na between the atoms in different crystals"], "results": {"r²SCAN": {"method": {"name": "r²SCAN supercell at one k-point, searched from several starting structures in PBEsol, corrected for its size, and set against HSE06's band edges, with the energies of the states that are stable or nearly so from a larger supercell of 160 atoms", "program": "VASP 6.6.1 for the supercells and the alignment of the band edges, and our DFT code for the host's permittivities, gap in HSE06 and competing phases, with our own scripts for the search, the relaxations and the size correction", "known_error": "As it's run here, against 10 measured levels of interstitials (all in Si or Ge), this method was 0.08 eV off on average, or 7% of the gap (18% at worst), where guessing mid-gap is 27% off. Any that it didn't find in the gap (2) count as at its edge. That passed our mark. The tests of the method as it's run here weren't blind: the calculation, and our rules for which values count, were refined after results on those cases had been seen, though nothing was fitted to them. Formation energies were checked only for 8 interstitial 3d metals in Si, and were 0.43 eV (16%) from measured ones on average, and mostly too low.", "formation_energies": "They are VASP's, all lowered by 0.01 eV, which is our DFT code's difference from it on single points at a charge of +1, each with its own elements. That is because VASP's PAW files here are lighter."}, "values": {"host_band_gap_in_HSE06_eV": 6.54, "stable_charges": [1, 0], "transition_levels": [{"charges": "+1/0", "rests_on": "a hydrogen-like model with r²SCAN's band mass", "above_valence_band_eV": 6.49, "below_conduction_band_eV": 0.05, "kind": "shallow donor"}], "formation_energy_with_fermi_level_at_valence_band_top_eV": {"+1": 3.08, "0": 9.56}, "formation_energy_with_fermi_level_in_mid_gap_eV": 6.35, "growth_for_these_energies": {"favours_the_defect": "most", "chemical_potentials_from_elements_at_0_K_eV": {"Na": 0.0}, "in_equilibrium_with": ["elemental Na"]}}, "bader_charges": {"method": "Bader's partition of r²SCAN's density in our DFT code, on VASP's structures and spins, in units of e. They are usually much smaller than formal charges.", "by_the_cell's_charge": {"+1": {"guest": 0.76, "nearest_neighbours": [{"element": "Mg", "count": 4, "mean_charge": 1.73, "in_the_perfect_crystal": 1.74}, {"element": "O", "count": 4, "mean_charge": -1.72, "in_the_perfect_crystal": -1.74}]}}}, "second_code": {"method": "Our DFT code repeated the stable states in r²SCAN as single points on VASP's structures and spins, with its own PAW files and its own energies of the elements. It then searched each for a lower electronic state, with the spin free and the atoms held. The structures, the band edges, any change in a larger supercell and any hydrogen-like estimate are taken from the first calculation, so those aren't checked.", "formation_energy_from_the_elements_in_mid_gap": {"VASP_eV": 6.36, "dft_eV": 6.35, "difference_as_percent": -0.2}, "search_by_charge": {"+1": "It found no state more than 0.05 eV lower."}}}, "HSE06": {"method": {"name": "HSE06 supercell at one k-point, with the atoms relaxed from where r²SCAN left them after a search in PBEsol, and corrected for its size, with r²SCAN's changes of energy in a larger supercell of 160 atoms", "program": "Our DFT code, after the semilocal runs in VASP 6.6.1, with our own scripts for the search, the relaxations and the size correction", "known_error": "As it's run here, against 9 measured levels of interstitials (all in Si or Ge), this method was 0.13 eV off on average, or 12% of the gap (28% at worst), where guessing mid-gap is 26% off. Any that it didn't find in the gap (2) count as at its edge. That missed our pass mark, since it lacked over a fifth of the levels. It gave no value for 1 more. The tests of the method as it's run here weren't blind: the calculation, and our rules for which values count, were refined after results on those cases had been seen, though nothing was fitted to them."}, "values": {"host_band_gap_eV": 6.54, "stable_charges": [1, 0], "transition_levels": [{"charges": "+1/0", "rests_on": "a hydrogen-like model with r²SCAN's band mass", "above_valence_band_eV": 6.49, "below_conduction_band_eV": 0.05, "kind": "shallow donor"}]}}, "DD-RSH-CAM": {"method": {"name": "DD-RSH-CAM supercell at one k-point, with the atoms relaxed from where r²SCAN left them after a search in PBEsol, and corrected for its size, with r²SCAN's changes of energy in a larger supercell of 160 atoms", "program": "Our DFT code, after the semilocal runs in VASP 6.6.1, with our own scripts for the search, the relaxations and the size correction", "known_error": "As it's run here, against 9 measured levels of interstitials (all in Si or Ge), this method was 0.23 eV off on average, or 20% of the gap (54% at worst), and mostly too high, where guessing mid-gap is 26% off. Any that it didn't find in the gap (2) count as at its edge. That missed our pass mark, since it lacked over a fifth of the levels. It gave no value for 1 more. The tests of the method as it's run here weren't blind: the calculation, and our rules for which values count, were refined after results on those cases had been seen, though nothing was fitted to them."}, "values": {"stable_charges": null, "transition_levels": null}}}, "agreement": "The functionals r²SCAN and HSE06 agree that this defect can turn positive (a donor level), and that it is stable at a charge of +1 and 0. A level counts here however deep it is, and needn't dope the crystal. The defect has no settled list of charges in DD-RSH-CAM. The one level that can be compared is (+1/0): r²SCAN and HSE06 make it shallow by the same hydrogen-like model, and differ by under 1% of the gap. Levels that aren't settled in DD-RSH-CAM are left out of this comparison, and may differ more. These results aren't independent: the hybrids start from r²SCAN's structures and spins, or from each other's, and try no other charge, and r²SCAN takes HSE06's band edges.", "formation_energy_from_the_elements_in_mid_gap": {"about": "The guest comes from its element at 0 K, and any atom that it replaces returns to its own, so no compound limits their chemical potentials. The Fermi level is in the middle of HSE06's gap, and each method has its own lowest charge there. The elements have r²SCAN's structures and magnetic orders in each method, but for weak moments and moves worth under 0.05 eV, and any change that r²SCAN found in a larger supercell is added in each. Unless it's noted otherwise, the r²SCAN and rev-vdW-DF2 values are VASP's, shifted by our DFT code's difference from it on single points in r²SCAN. The HSE06 value comes from the same code and supercells as its levels, with no dispersion forces. The rev-vdW-DF2 value comes from single points in VASP on r²SCAN's structures and spins, at each charge within 0.5 eV of the lowest in r²SCAN. HSE06's and rev-vdW-DF2's formation energies haven't been checked against measurements.", "r²SCAN": {"program": "VASP, shifted towards our DFT code", "charge": 1, "energy_eV": 6.35}, "HSE06": {"program": "our DFT code", "charge": 1, "energy_eV": 6.47, "by_charge_with_fermi_level_at_valence_band_top_eV": {"+1": 3.2}}, "rev-vdW-DF2": {"program": "VASP, shifted towards our DFT code", "charge": 1, "energy_eV": 6.57}, "agreement": {"on_the_sign": "they agree", "spread_eV": 0.22, "spread_as_percent_of_the_mean_size": 3}}, "explaining_quantities": {"about": "These are for the first supercell, and the charges that came out stable, except those whose energy is only an estimate. Each functional relaxes from the last one's structure, and stops once it's predicted to gain under 8 meV more (16 in r²SCAN, after its first step), so distances may be a few hundredths of an Å off its own minimum, or still the last one's. One k-point can split bonds that should be equal, by as much as 6% for a soft centre in a narrow gap, and so a splitting of that size doesn't show a real distortion. A guest's move off its site may be false too. Orbitals are Kohn–Sham ones at the supercell's one k-point, which misses the band edges, and count from that functional's own valence-band top with no correction for the cell's charge, so they aren't transition levels. The nearest atoms needn't all be bonded.", "host_band_edges_on_r²SCAN's_structure_with_the_mean_potentials_aligned": {"r²SCAN": {"valence_band_top_eV": 0.0, "conduction_band_bottom_eV": 5.66}, "HSE06": {"valence_band_top_eV": -0.84, "conduction_band_bottom_eV": 5.7}}, "host_static_permittivity_in_r²SCAN_principal_values": [9.8, 9.8, 9.8], "r²SCAN": {"moments_and_shares": "within VASP's atomic spheres", "by_charge": {"+1": {"no_atom_moved_in_this_functional": true, "nearest_atoms_Å": {"O": [1.94, 1.95, 1.95, 1.95], "Mg": [2.16, 2.16, 2.16, 2.17]}, "largest_move_of_a_host_atom_Å": 0.35, "the_cell's_moment_μB": 0, "highest_filled_orbital": {"eV": -0.24, "percent_on_the_guest": 0}, "lowest_empty_orbital": {"eV": 6.13, "percent_on_the_guest": 2}}}}, "HSE06": {"moments_and_shares": "Hirshfeld's and Voronoi's, in our DFT code", "by_charge": {"+1": {"nearest_atoms_Å": {"O": [1.95, 1.96, 1.96, 1.96], "Mg": [2.16, 2.16, 2.17, 2.17]}, "largest_move_of_a_host_atom_Å": 0.35, "the_cell's_moment_μB": 0, "highest_filled_orbital": {"eV": -0.24, "percent_on_the_guest": 0}, "lowest_empty_orbital": {"eV": 7.07, "percent_on_the_guest": 2}}}}, "DD-RSH-CAM": {"moments_and_shares": "Hirshfeld's and Voronoi's, in our DFT code", "by_charge": {"+1": {"is_settled": false, "nearest_atoms_Å": {"O": [1.95, 1.96, 1.96, 1.96], "Mg": [2.18, 2.18, 2.18, 2.19]}, "largest_move_of_a_host_atom_Å": 0.37, "the_cell's_moment_μB": 0, "highest_filled_orbital": {"eV": -0.26, "percent_on_the_guest": 0}, "lowest_empty_orbital": {"eV": 9.1, "percent_on_the_guest": 2}}, "0": {"is_settled": false, "nearest_atoms_Å": {"O": [1.96, 1.96, 1.96, 1.96], "Mg": [2.18, 2.18, 2.18, 2.19]}, "largest_move_of_a_host_atom_Å": 0.37, "the_cell's_moment_μB": 1, "moment_on_the_guest_μB": 0.02, "highest_filled_orbital": {"eV": 7.74, "percent_on_the_guest": 2}, "lowest_empty_orbital": {"eV": 9.12, "percent_on_the_guest": 2}}}}}, "structure": {"host": {"relaxed_in": "r²SCAN", "relaxed_by": "our DFT code", "cell": {"a": 4.204}, "sites": [["Mg", "4a", 0, 0, 0], ["O", "4b", 0.5, 0.5, 0.5]], "starting_structure": "a measured one from the Crystallography Open Database"}, "defect_in_r²SCAN": {"supercell_vectors_Å": [[-6.306, 4.204, 6.306], [-6.306, -6.306, 4.204], [6.306, 4.204, 6.306]], "the_16_nearest_atoms_from_the_guest_by_charge_Å": {"+1": [["O", -1.12, -1.13, -1.12], ["O", 1.13, 1.13, -1.11], ["O", -1.11, 1.13, 1.14], ["O", 1.13, -1.1, 1.15], ["Mg", 1.26, -1.24, -1.24], ["Mg", -1.24, 1.26, -1.24], ["Mg", -1.24, -1.23, 1.28], ["Mg", 1.25, 1.25, 1.27], ["Mg", -1.05, -1.06, -3.15], ["Mg", -1.05, -3.16, -1.04], ["Mg", -3.16, -1.05, -1.04], ["Mg", 1.07, -3.16, 1.08], ["Mg", 1.07, 1.06, -3.16], ["Mg", -3.16, 1.07, 1.07], ["Mg", 1.07, 3.18, -1.05], ["O", 1.08, -3.18, -1.04]]}}}, "notes": {"on all the methods": ["Charges from +1 to −1 were calculated, in a supercell of 78 atoms whose images lie 9.9 Å apart. There, at one mean-value k-point, away from Γ, VASP relaxed eight defect structures with PBEsol, and then, with r²SCAN, the best at each charge that the defect held. A relaxation stops, often at its first step in the second functional, once it is predicted to gain under 4 meV more in the first or 8 meV in the second (16 after its first step), and that gain is counted. One that runs out of steps may have up to 50 meV left. The size correction (after Kumagai and Oba) uses a static permittivity of 9.8. Of the structures in PBEsol, 4 began from random places, at a charge of +1. Where PBEsol left other forms near the best there, the lowest few were relaxed in r²SCAN too. That stage found no clearly lower state that is counted.", "Only its likeliest places and some random ones were calculated, so a lower one may have been missed.", "A guest that takes a host atom's site, and leaves that atom between the others, can count as this defect too, but the search often misses such forms. The values aren't compared with those of the two as separate defects, which may cost less.", "Every value leaves out spin–orbit coupling, which in r²SCAN hardly changes the host's gap.", "The host was relaxed with its symmetry kept. On a coarser k-mesh that both codes took, VASP's gap with the supercell's PAW files differs from our DFT code's in HSE06 by −0.033 eV (−0.5%), and in DD-RSH-CAM by −0.105 eV (−1.2%). The conduction-band bottom is set by our DFT code's gap, so depths below it from VASP's cells would change by as much against VASP's own.", "DD-RSH-CAM's share of exact exchange comes from the electronic permittivity in r²SCAN, and wasn't made self-consistent. Fitted to the screening in the random-phase approximation on r²SCAN's bands, its inverse range is 1.47 Å⁻¹.", "The search can still miss a lower structure. In 91 settled defects of a random sample, twelve further random starting structures at each charge that they held lowered the least energy at some Fermi level by over 0.1 eV in 11, in r²SCAN's first supercell. The median of those falls was 0.4 eV (17% of the gap), and the largest 1.9 eV. Counting unstable charges too, 27 of 424 states fell by over 0.1 eV. This record's values include no such further random structures.", "To scale any error here, 0.1 eV is 1.5% of this crystal's gap in HSE06. The tests and other runs of ours that the methods' notes cite mostly used earlier builds of the programs."], "on r²SCAN": ["Aligned by the mean electrostatic potential, HSE06's valence-band top lies 0.84 eV below r²SCAN's, and its conduction-band bottom 0.04 eV above r²SCAN's, whose gap is 5.66 eV with the supercell's settings. Unless it is said below, a deep level stays put while those edges move, so its depth changes by that edge's shift.", "With r²SCAN, VASP also relaxed the states that are stable or nearly so in a larger supercell, of 160 atoms whose images lie 12.6 Å apart, and corrected them likewise. That changed their energies by −0.07 eV at +1. The results include those changes, while the structures are the first cell's. Any other charge takes the change of the nearest one that was repeated. Counting from the valence-band top, the first cell alone gave (+1/0) shallow, about 0.052 eV from the conduction-band bottom by a hydrogen-like model.", "The level (+1/0) is shallow: no deeper state of its electron was found by a search that began in PBEsol, and a hydrogen-like model with a calculated band mass of 0.37 free-electron masses binds it by roughly 0.052 eV.", "At a charge of +1, it has 4 O at 1.95 Å and 4 Mg at 2.16 Å.", "HSE06 often makes so wide a gap too narrow, by a few tenths of an eV or, in the widest, by over 2 eV, so levels may lie further from one edge or both than is given, and one just inside the true gap may be missed. The edges' error also passes into the formation energies of charged states, and of those with a shallow or localised carrier.", "The chemical potentials rest on energies at 0 K in r²SCAN, by our DFT code, of the elements, the host and any competing phases, each relaxed within its symmetry and searched for lower magnetic states in small cells. Those phases were picked from lists of known and predicted crystals by earlier calculations and learned potentials' estimates, so one may have been missed. Unmeasured cells that seem to be only the host with a little of the guest weren't counted.", "Only the nearest neighbours are listed, so longer bonds may be left out."], "on HSE06": ["Our DFT code then relaxed the perfect cell and two of the defect's structures in HSE06, on the same lattice. The perfect cell's atoms hardly moved. The valence-band top is the perfect cell's highest level, moved by HSE06's step from its k-point to the true top, and the gap of 6.5 eV is HSE06's by our DFT code.", "At each structure's end our DFT code searched for a lower electronic state, with the net spin free. The atoms were held in that search, so it can miss a state that is lower only once they have moved. For the states that count it found none more than 0.03 eV lower.", "With r²SCAN, VASP also relaxed the states that are stable or nearly so in a larger supercell, of 160 atoms whose images lie 12.6 Å apart, and corrected them likewise. That changed their energies by −0.07 eV at +1. HSE06 wasn't run in that cell, and its energies at those charges are given the same changes. Any other charge takes the change of the nearest one that was repeated.", "As the Fermi level rises through the gap, the defect's charge goes from +1 to 0. (+1/0) is shallow: no deeper state of its electron was found, and a hydrogen-like model with a calculated band mass of 0.37 free-electron masses binds it by roughly 0.052 eV. No negative state was found to be stable in the gap.", "Counting from the valence-band top, the study from r²SCAN's energies, in the same gap, has (+1/0) shallow, about 0.052 eV from the conduction-band bottom by a hydrogen-like model.", "At a charge of +1, it has 4 O at 1.96 Å and 4 Mg at 2.17 Å.", "The defect's own relaxation in HSE06 gained 0.01 eV at +1 and 0.01 eV at 0.", "A shallow level's depth isn't the hybrid's own, since the model takes the mass and permittivity that the study in r²SCAN used. HSE06 often makes so wide a gap too narrow, by a few tenths of an eV or, in the widest, by over 2 eV, so levels may lie further from one edge or both than is given, and one just inside the true gap may be missed.", "Only the nearest neighbours are listed, so longer bonds may be left out."], "on DD-RSH-CAM": ["Our DFT code then relaxed the perfect cell and two of the defect's structures in DD-RSH-CAM, on the same lattice. The perfect cell's atoms hardly moved. The valence-band top is the perfect cell's highest level, moved by DD-RSH-CAM's step from its k-point to the true top, and the gap of 8.5 eV is DD-RSH-CAM's by our DFT code. DD-RSH-CAM's share of exact exchange falls from 100% at short range to 33% at long range, which is the inverse of the crystal's electronic permittivity, and is half way between at 0.3 Å.", "At each structure's end our DFT code searched for a lower electronic state, with the net spin free. The atoms were held in that search, so it can miss a state that is lower only once they have moved. For the states that count it found none more than 0.03 eV lower.", "With r²SCAN, VASP also relaxed the states that are stable or nearly so in a larger supercell, of 160 atoms whose images lie 12.6 Å apart, and corrected them likewise. That changed their energies by −0.07 eV at +1. DD-RSH-CAM wasn't run in that cell, and its energies at those charges are given the same changes. Any other charge takes the change of the nearest one that was repeated.", "Its levels in DD-RSH-CAM aren't settled, since at a charge of 0 a carrier has a wide orbital, which in so small a cell gains up to 0.7 eV too much by exchange with itself.", "Counting from the valence-band top, the study from r²SCAN's energies, in HSE06's gap of 6.5 eV, has (+1/0) shallow, about 0.052 eV from the conduction-band bottom by a hydrogen-like model.", "These further numbers aren't settled. By DD-RSH-CAM's own states, at +1 and 0, (+1/0) lies 0.27 eV below the conduction-band bottom. The energy of so spread an electron depends on the cell. At its one k-point, the perfect crystal's lowest empty level lies 0.76 eV above the conduction-band bottom, and the electron gains up to 0.66 eV by exchange with itself."]}, "run_times": ["HSE06 single point, with a search for lower states, in our DFT code (78 atoms): 170 s on 8 vCPUs (AMD EPYC).", "HSE06 relaxation, with a search for lower states, in our DFT code (78 atoms): 87 s on 8 vCPUs (AMD EPYC).", "HSE06 band edges of the host in our DFT code (2 atoms): 5 s on 16 vCPUs (AMD EPYC).", "HSE06 relaxation, with a search for lower states, in our DFT code, 2 runs (79 atoms): 14 to 15 s each on one H200.", "DD-RSH-CAM single point, with a search for lower states, in our DFT code (78 atoms): 275 s on 8 vCPUs (AMD EPYC).", "DD-RSH-CAM relaxation, with a search for lower states, in our DFT code (78 atoms): 150 s on 8 vCPUs (AMD EPYC).", "DD-RSH-CAM band edges of the host in our DFT code (2 atoms): 6 s on 16 vCPUs (AMD EPYC).", "DD-RSH-CAM relaxation, with a search for lower states, in our DFT code, 2 runs (79 atoms): 20 to 24 s each on one H200.", "HSE06 single point of a reference in our DFT code (1 atoms): 18 s on 8 vCPUs (AMD EPYC).", "r²SCAN single point, with a search for lower states, in our DFT code, 2 runs (78 to 79 atoms): 36 to 38 s each on 8 vCPUs (AMD EPYC).", "r²SCAN single point of a reference in our DFT code (1 atoms): 4 s on 8 vCPUs (AMD EPYC)."]}